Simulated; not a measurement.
{"formula": "Ti4GaSbN2", "space_group": "P-6m2", "property": "plasma frequency and Fermi velocity", "method": {"name": "r²SCAN", "program": "The DFT code and BoltzTraP2 26.3.1", "known_error": "In our tests on 28 metals, its plasma frequencies missed the measured ones by 13% in the median and were mostly too high, most of all in the magnets Fe and FeSn, at 1.7 and 2.6 times the measured."}, "notes": ["BoltzTraP2 interpolated the bands from 144 irreducible k-points. The sums over the Fermi surface are at 300 K, without spin–orbit coupling. The plasma frequency is Drude's, unscreened. All electrons are taken to have one mean free path λ, which isn't calculated. Correlations that make electrons heavier are left out.", "These are the figures of the magnetic order that is given, and can change much with that order."], "caution": "The crystal's structure or ground state is in some doubt; see the notes after the results.", "values": {"plasma_frequency_eV": 4.05, "rms_fermi_velocity_1e5_m_per_s": 3.32, "resistivity_times_mean_free_path_1e-16_ohm_m2": 11.2, "lowest_plasma_frequency_eV": 2.05, "highest_plasma_frequency_eV": 4.75, "resistivity_times_mean_free_path_along_best_axis_1e-16_ohm_m2": 8.27, "resistivity_times_mean_free_path_along_worst_axis_1e-16_ohm_m2": 38.1, "spin_polarisation_of_current_percent": -9}, "structure": {"cell": {"a": 3.13, "c": 12.969}, "sites": [["Ti", "2g", 0, 0, 0.331], ["Ti", "2h", "1/3", "2/3", 0.1646], ["Ga", "1a", 0, 0, 0], ["Sb", "1d", "1/3", "2/3", 0.5], ["N", "2i", "2/3", "1/3", 0.2468]], "relaxed_in": "r²SCAN", "starting_structure": "a calculated one from the Open Quantum Materials Database"}, "ground_state": {"method": "r²SCAN", "program": "dft", "energy_above_hull_meV_per_atom": 118, "magnetic_order": "ferromagnetic", "kind_of_order_is_decided_in_this_method": false}, "notes_on_the_results": {"notes": ["The plasma frequency is 4.75 eV in the ab plane and 2.05 along c, with a root mean square of 4.05.", "The resistivity times λ is 8.27 × 10⁻¹⁶ Ω m² in the ab plane and 38.1 along c, with a harmonic mean of 11.2.", "The mean plasma frequency is 2.74 eV for the majority spin and 2.99 eV for the minority spin, which add in squares. In these sums the two spins have 0.43 and 0.36 states per eV and atom, with root-mean-square velocities of 3.04 and 3.62 × 10⁵ m/s. With one relaxation time, the current's spin polarisation is 9%, in favour of the minority spin.", "The remaining notes are on the crystal's structure and ground state.", "The magnetic order is undecided, since the lowest states are too close to rank with confidence. DFT often gives a metal weak moments that the real one lacks, so this one's may not be real."]}, "run_times": {"this_property": ["r²SCAN single point with band energies, 3 runs (8 atoms, 1,024 k-points, spin-polarised): from 24 s (bands at 144 k-points) to 50 s (bands at 320 k-points) on 16 vCPUs (Intel Xeon), summing to 1.7 min.", "BoltzTraP2, band interpolation and Boltzmann transport, 2 runs (8 atoms, 16 bands): 10 s (81 irreducible k-points) and 12 s (144 irreducible k-points) on 4 vCPUs (AMD EPYC).", "Together these used 29 vCPU-minutes."]}}